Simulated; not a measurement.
{"formula": "ScTa2Ru2", "space_group": "Cmcm", "property": "plasma frequency and Fermi velocity", "method": {"name": "r²SCAN", "program": "The DFT code and BoltzTraP2 26.3.1", "known_error": "In our tests on 28 metals, its plasma frequencies missed the measured ones by 13% in the median and were mostly too high, most of all in the magnets Fe and FeSn, at 1.7 and 2.6 times the measured."}, "notes": ["BoltzTraP2 interpolated the bands from 312 irreducible k-points. The sums over the Fermi surface are at 300 K, without spin–orbit coupling. The plasma frequency is Drude's, unscreened. All electrons are taken to have one mean free path λ, which isn't calculated. Correlations that make electrons heavier are left out."], "values": {"plasma_frequency_eV": 3.42, "rms_fermi_velocity_1e5_m_per_s": 4.61, "resistivity_times_mean_free_path_1e-16_ohm_m2": 21.4, "lowest_plasma_frequency_eV": 2.54, "highest_plasma_frequency_eV": 4.1, "resistivity_times_mean_free_path_along_best_axis_1e-16_ohm_m2": 15.9, "resistivity_times_mean_free_path_along_worst_axis_1e-16_ohm_m2": 34.1}, "structure": {"cell": {"a": 3.167, "b": 22.969, "c": 4.518}, "sites": [["Sc", "4c", 0, 0.1461, 0.25], ["Ta", "4c", 0, 0.756, 0.25], ["Ta", "4c", 0, 0.9502, 0.25], ["Ru", "4c", 0, 0.3549, 0.25], ["Ru", "4c", 0, 0.5451, 0.25]], "relaxed_in": "r²SCAN", "starting_structure": "a calculated one from the Alexandria database"}, "ground_state": {"method": "r²SCAN", "program": "dft", "energy_above_hull_meV_per_atom": 66, "magnetic_order": "none"}, "notes_on_the_results": {"notes": ["The plasma frequency is 4.10 eV along c, 3.45 along a and 2.54 along b, with a root mean square of 3.42. On their own k-mesh, these sums have 0.35 states per eV and atom at the Fermi level.", "The resistivity times λ is 15.9 × 10⁻¹⁶ Ω m² along c, 20.7 along a and 34.1 along b, with a harmonic mean of 21.4."]}, "run_times": {"this_property": ["r²SCAN single point with band energies, 3 runs (10 atoms, 405 k-points): from 9 s (bands at 96 k-points) to 18 s (bands at 320 k-points) on 16 vCPUs (AMD EPYC), summing to 40 s.", "BoltzTraP2, band interpolation and Boltzmann transport, 2 runs (10 atoms, 8 bands): 4 s (96 irreducible k-points) and 4 s (312 irreducible k-points) on 4 vCPUs (Intel Xeon).", "Together these used 11 vCPU-minutes."]}}